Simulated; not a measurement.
{"property": "binding energies and charge levels of a defect pair", "host": "4H-SiC", "formula": "SiC", "space_group": "P6_3mc", "defect": "Al on a site of Si next to P on a site of Si", "symbol": "Al_Si–P_Si", "method": "The defects' values and the gaps are calculated by DFT, and not measured. The main ones are the hybrid HSE06's, with r²SCAN's beside them where those were obtained. The program is the DFT code, a plane-wave PAW code, at 420 eV, with one mean-value k-point in each supercell. In every functional the cell is held at r²SCAN's lattice, and the host's sites and the distances between them are r²SCAN's. At each charge r²SCAN relaxed many starts in the small cell (sites, bonds made or broken, spins and random moves), and the best of those in the main cell. HSE06 then relaxed the best few at the charges that might be stable, with further starts where a carrier might settle on one atom. In the main cell the lowest states' energies add r²SCAN's change from that k-point to a 2×2×2 mesh. Charged cells have Kumagai and Oba's correction (Phys. Rev. B 89, 195205), by our own code, with the static permittivity. Band edges are the perfect crystal's in the same functional, a hybrid's from a coarse mesh plus r²SCAN's change to a fine one, and they aren't shifted to the measured gap. As a check of the size, r²SCAN's lowest structures were relaxed again in the large cell. There is no spin–orbit coupling, dispersion term or vibrational energy. Each run's spin is collinear and fixed. Open shells with no net spin were tried only on dangling bonds in a covalent crystal, or where some moments had turned over by themselves. Holes on separate anions were mostly tried only with parallel spins, so their net spin is undecided.", "known_error": "Against 60 measured levels of pairs, most of them in Si and none a deep one in an oxide, this method's HSE06 missed by 0.09 eV on average and by at most 0.42, so close levels or spins may be in the wrong order, and 14 of the 60 came out metastable or at or beyond a band's edge. Against 18 measured binding energies HSE06 missed by 0.21 eV on average and by at most 0.74, nearly always binding too strongly. Other functionals' values weren't checked against measurements. Levels in wide-gap oxides and nitrides are probably less sure, since they move with the share of exact exchange. The large cell moved about 95% of r²SCAN's levels and bindings by 0.09 eV or less, though it tends to move a layered host's further. Searching 61 defects again, with three times the random moves, found a lower state in HSE06 for 5 of them, by 0.2 to 0.5 eV, and at 7 of 183 stable charges.", "definitions": "The two parts are nearest neighbours of their kinds of site, and an interstitial lies beside its partner or on an atom beside it. A binding energy is the separate parts' energy less the pair's, so it's positive where they attract. At a fixed charge the parts share it in the cheapest way that their counted states allow, which may leave a hole (h⁺) or an electron (e⁻) to the crystal. At a given Fermi level each has its own stable charge, and electrons come and go at that level. A neutral defect is the lowest of its neutral state and its charged ones with their carriers given to the crystal, at the band's edge or self-trapped. Each charge has the lowest sites, shape and spin that were found for it, so a level may join states on unlike sites. Levels are thermodynamic. Stable charges, structures and unlabelled values are HSE06's. A level at or just beyond an edge is of a localised state, and may lie inside the real gap, above all where HSE06's is too narrow. Another functional's values are for the same charges, from its own valence band, and may lie outside its own gap. They're left out where no such state was obtained in it, or its lowest isn't counted. A state isn't counted if a carrier has over 30% of its weight spread on the far half of the atoms, so shallow, hydrogen-like levels are missing, and such a donor or acceptor shows as charged across the gap. Nor is one in which the host breaks down at an extreme charge, by joining its anions with more holes than the parts bring or by further atoms leaving their sites, though most that have a milder charge's shape do count, as do most pairs with v_O at +2. Such states weren't searched in full. A state's energy is its cell's less the perfect cell's, with its electrons exchanged at the valence band's top and no reservoir for its atoms. Its nearest atoms are in Å from its middle. An atom's moment is the spin in its share of the cell, which can be a neighbour's dangling bond's. A small v is a vacancy.", "notes_with_values_in_HSE06_unless_they_name_another_method": [], "band_gap_eV": {"HSE06": 3.14, "r2SCAN": 2.6}, "binding_energies": {"at_fixed_charge": [{"reaction": "Al_Si(-1) + P_Si(+1) → Al_Si–P_Si(0)", "binding_eV": {"HSE06": 0.5, "r2SCAN": 0.49, "r2SCAN_in_the_large_cell": 0.48}}], "by_fermi_level_in_HSE06": [{"fermi_level": "the valence band's top", "reaction": "Al_Si(0) + P_Si(+1) + e⁻ → Al_Si–P_Si(0)", "binding_eV": {"HSE06": 0.33}}, {"fermi_level": "mid-gap", "reaction": "Al_Si(-1) + P_Si(+1) → Al_Si–P_Si(0)", "binding_eV": {"HSE06": 0.5}}, {"fermi_level": "the conduction band's bottom", "reaction": "Al_Si(-1) + P_Si(+1) → Al_Si–P_Si(0)", "binding_eV": {"HSE06": 0.5}}], "between_neutral_defects_in_HSE06": {"binding_eV": {"HSE06": 3.47}, "with_their_carriers_in_the_crystal": ["P_Si(+1)"]}}, "stable_charges_in_HSE06": [0], "charge_transition_levels": [], "parts_alone": {"Al_Si": {"stable_charges_in_HSE06": [0, -1], "charge_transition_levels": [{"transition": "(0/-1)", "above_valence_band_eV": {"HSE06": 0.16}, "below_conduction_band_in_HSE06_eV": 2.98}]}, "P_Si": {"stable_charges_in_HSE06": [1], "charge_transition_levels": []}}, "states": [{"method": "HSE06, with r²SCAN's change to the finer mesh in its energy", "charge": 0, "stable_for_fermi_levels_eV": [0.0, 3.14], "net_spin_μB": 0, "structure": "One Al lies on a 4-fold site of Si, with 4 C at 1.97 to 2.01 Å. One P lies on a 4-fold site of Si, with 4 C at 1.77 to 1.83 Å. Those two atoms are 3.09 Å apart.", "energy_eV": {"HSE06": -20.239}, "of_which_Kumagai_Oba_correction_eV": 0, "nearest_atoms": ["Al 0.76 1.35 0.00", "P -0.76 -1.35 0.00", "C 0.70 -0.57 -0.63", "C -0.78 -3.07 -0.59", "C -2.25 -0.48 -0.60", "C -0.77 -1.34 1.82", "C -0.85 2.27 -0.65", "C 2.38 2.26 -0.65", "C 0.77 1.33 1.98"], "next_state_found": {"method": "HSE06, with r²SCAN's change to the finer mesh in its energy", "higher_by_eV": {"HSE06": 0.04}, "net_spin_μB": 0, "structure": "One Al lies on a 4-fold site of Si, with 4 C at 1.97 to 2.01 Å. One P lies on a 4-fold site of Si, with 4 C at 1.78 to 1.84 Å. Those two atoms are 3.09 Å apart."}}], "search": {"charges_tried": [-2, -1, 0, 1, 2], "r2SCAN_relaxations_in_the_small_cell": 273, "r2SCAN_relaxations_in_the_main_cell": 12, "HSE06_relaxations": 3}, "host_crystal": {"lattice": "relaxed in r²SCAN", "primitive_cell_Å": ["3.0775 0.0000 0.0000", "-1.5388 2.6652 0.0000", "0.0000 0.0000 10.0765"], "atoms_Å": ["Si 0.0000 0.0000 10.0762", "Si 0.0000 0.0000 5.0380", "Si 0.0000 1.7768 2.5194", "Si 1.5388 0.8884 7.5577", "C 0.0000 0.0000 1.8885", "C 0.0000 0.0000 6.9268", "C 0.0000 1.7768 4.4143", "C 1.5388 0.8884 9.4526"], "static_permittivity_in_r2SCAN_xx_yy_zz": [9.7, 9.7, 10.4], "supercells": {"small": {"atoms": 96, "nearest_image_Å": 10.7}, "main": {"atoms": 160, "nearest_image_Å": 12.3, "matrix": [[0, 4, 0], [2, -1, -1], [-5, -2, 0]], "k_point": [0.188, 0.145, 0.25]}, "large": {"atoms": 320, "nearest_image_Å": 15.9}}}, "run_times": ["search of many r²SCAN relaxations, four at a time, in the small cell, 9 runs (96 atoms): 373 to 1,003 s each on 16 vCPUs (AMD EPYC).", "r²SCAN relaxation, in the main cell, 13 runs: 23 to 79 s each on 8 vCPUs (AMD EPYC).", "HSE06 band edges, in the primitive cell (8 atoms): 8 s on 32 vCPUs (AMD EPYC).", "r²SCAN band edges, in the primitive cell, 2 runs (8 atoms): 6 to 10 s each on 32 vCPUs (AMD EPYC).", "HSE06 relaxation, in the main cell, 4 runs: 5 s each on one H100.", "r²SCAN single point, in the main cell on 2×2×2 k-points, 7 runs: 32 to 47 s each on 16 vCPUs (AMD EPYC).", "r²SCAN single point, in the main cell, 3 runs: 20 to 24 s each on 8 vCPUs (AMD EPYC).", "r²SCAN relaxation, in the large cell: 31 s on 32 vCPUs (AMD EPYC).", "r²SCAN relaxation, in the large cell: 4 s on one H100."]}